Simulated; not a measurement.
{"material": "amorphous In₇₀Sn₁₈W₁₂ oxide", "nominal_atomic_percent": {"In": 25.27, "O": 63.9, "Sn": 6.5, "W": 4.33}, "how_its_cells_were_made": "The learned potential PET-MAD-S 1.6 cooled 6 melts of about 102 atoms (starting temperature 3000 to 3400 K) at 69 to 200 K/ps, with its pressure corrected to DFT's, to 45% of their starting temperature, and then to 300 K in a few ps. VASP, in r²SCAN+rVV10 without spin, then relaxed each glass's atoms and volume at 0 K. Springs kept the hot anions from pairing. So fast a quench leaves more disorder than a real glass has, and the composition may really crystallise or unmix.", "cells": 6, "density": {"method": "The volume that VASP's r²SCAN+rVV10 gave after the learned potential's quench.", "known_error": "It was 4% from the measured density (root mean square) in 45 oxide glasses and dense films.", "g_per_cm3": 7.02}, "thermal_conductivity": {"method": "Calculated by the harmonic theory of Allen and Feldman, in r²SCAN+rVV10 without spin, by our plane-wave PAW DFT code. That relaxed each cell's atoms again at its volume, to 0.003 eV/Å, and found its force constants by perturbation theory, at 500 eV and Γ. They were interpolated to 4×4×4 wavevectors, with the long-ranged forces of the Born charges. A mode's diffusivity sums its couplings to the others by the heat flux, and we gave that sum's delta function a Gaussian's standard deviation of 0.99 to 1.1 meV, which is four spacings of the lower half of the modes. The modes have Bose–Einstein statistics, and the structure is frozen at every temperature. Anharmonicity, the long free paths of sound waves, any electrons' heat and a film's interfaces are left out.", "known_error": "It usually reads low, and it failed its check on films. For about 55 bulk oxide glasses at room temperature, it gave a median 0.8 of the measured value, and 0.65 to 1.1 for eight in ten. About a quarter of those were measured as diffusivities, which we multiplied by our own heat capacities. For 19 oxide and nitride films the median was 0.8 too, but that range was 0.5 to 1.6, and it predicted the changes between one laboratory's films no better than assuming none. In–Zn and In–Ga–Zn oxides read 0.45 to 0.75, and no oxide of Hf or Zr could be checked. Other temperatures are nearly unchecked, and the cold values can be much lower still, as Si₃N₄'s was at 100 K.", "numerical_tests": "In tests on three to fourteen oxide cells each, other k-points, a higher cutoff or HSE06 moved the value at 300 K by under 2%. Twice the atoms moved Al₂O₃'s by 2%, and SiO₂'s by −1 ± 8%. VASP's force constants, with our own sum, agreed within 3% in two cells.", "cautions": ["Some of these results are doubtful; see the notes after them."], "at_300_k_w_per_m_k": 0.762, "its_standard_error_over_the_cells": 0.03, "by_cell_at_300_k_w_per_m_k": {"1": 0.739, "2": 0.763, "3": 0.797, "4": 0.881, "5": 0.675, "6": 0.718}, "thermal_diffusivity_at_300_k_mm2_per_s": 0.308, "by_temperature_w_per_m_k": {"100 K": 0.426, "150 K": 0.561, "200 K": 0.654, "250 K": 0.718, "300 K": 0.762, "400 K": 0.817, "500 K": 0.846, "600 K": 0.863}, "notes_on_the_results": {"cautions": ["In cell 3, the Bragg reflections are near or over our limit for a glass, so there may be some crystalline order.", "In cell 1, some interpolated modes away from Γ are imaginary, and are left out."]}}, "minimum_thermal_conductivity": {"method": "Cahill and Pohl's formula, for comparison, with the speeds of sound from Voigt's averages of VASP's r²SCAN+rVV10 elastic constants. For those a learned potential proposed how the ions follow a strain.", "known_error": "For about 75 oxides and nitrides, the value at 300 K was a median 1.0 times the measured one, and 0.7 to 1.6 for eight in ten. Such cells' Young's moduli average about a fifth under the measured ones, so the speeds are probably a tenth low.", "longitudinal_and_transverse_speeds_km_per_s": [4.8, 2.4], "at_300_k_w_per_m_k": 0.87, "at_high_temperature_w_per_m_k": 0.97}, "thermodynamics": {"method": "Our harmonic sums over the same r²SCAN+rVV10 modes of our DFT code, at constant volume.", "known_error": "They weren't checked against measurements. They leave out anharmonicity, expansion, the glass transition and the configurational entropy.", "heat_capacity_j_per_g_k": {"100 K": 0.159, "150 K": 0.23, "200 K": 0.284, "250 K": 0.323, "300 K": 0.352, "400 K": 0.389, "500 K": 0.409, "600 K": 0.422}, "vibrational_entropy_at_300_k_j_per_k_and_mole_of_atoms": 21.7, "zero_point_energy_mev_per_atom": 64.1}, "vibrations": {"method": "Our sums over the same harmonic r²SCAN+rVV10 modes and Allen–Feldman diffusivities of our DFT code, with the cells pooled. A participation ratio is 1 where all atoms share a mode's energy equally.", "known_error": "They weren't checked against measurements. In four cells of various glasses, VASP's wavenumbers agreed within about 5 cm⁻¹ (root mean square). So small a cell describes the lowest band poorly, and overstates a localised mode's participation ratio.", "columns": ["per cent of the modes", "their mean diffusivity in mm²/s", "per cent of the conductivity at 300 K", "their mean participation ratio at Γ", "per cent of the infrared intensity at Γ, by the Born charges of every cell"], "by_wavenumber_per_cm": {"0 to 100": [11.7, 0.498, 24.2, 0.26, 2.0], "100 to 200": [21.2, 0.377, 32.0, 0.34, 7.0], "200 to 300": [15.9, 0.247, 14.7, 0.36, 14.3], "300 to 400": [13.2, 0.239, 10.6, 0.29, 21.0], "400 to 500": [11.9, 0.247, 8.5, 0.26, 21.7], "500 to 600": [11.6, 0.226, 6.4, 0.22, 14.4], "600 to 700": [8.1, 0.165, 2.7, 0.15, 9.1], "700 to 800": [3.9, 0.125, 0.8, 0.08, 6.7], "800 to 900": [1.6, 0.057, 0.1, 0.04, 2.8], "900 to 1000": [0.8, 0.008, 0.0, 0.03, 1.0], "1000 to 1100": [0.1, 0.001, 0.0, 0.01, 0.1]}}, "dielectric_response": {"method": "Perturbation theory in r²SCAN+rVV10 by our DFT code, on a shifted 2×2×2 mesh, with the ions' part from the harmonic modes at Γ. One soft mode can dominate that part in a cell, so these are medians over every cell.", "known_error": "These weren't themselves checked against measurements. In 356 oxide cells both constants were a median 2% above those of a method in VASP, whose static constant erred by about 25% against measured oxides. That one was 1.6 to 1.8 times too high for five of nine films with much La or Zr, and only 0.4 to 0.6 of the four highest measured constants, those of Nb₂O₅, SrTa₂O₆, LaLuO₃ and a bismuth borate.", "electronic_dielectric_constant": 4.44, "static_dielectric_constant": 18.6, "mean_born_charges_e": {"In": 3.39, "O": -2.16, "Sn": 4.12, "W": 5.94}}, "notes_on_the_results": {"remarks": ["1 of the 6 melts showed Bragg peaks at first, and ended amorphous only when cooled again, faster."]}, "run_times": ["r²SCAN+rVV10 relaxation, perturbation theory with a field and Allen–Feldman sums in our DFT code, 6 runs (98 to 103 atoms): 641 to 783 s each on 16 vCPUs (AMD EPYC)."]}